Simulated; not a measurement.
{"material": "amorphous Si₈₅Sc₉Ta₆ oxynitride with 18% N", "family": "silicate, aluminate and oxynitride glasses", "design": {"Al": 0, "Mg": 0, "Sr": 0, "La": 0, "Y": 0, "Sc": 9, "Ta": 6, "Ti": 0, "nitrogen": 18}, "nominal_atomic_percent": {"Si": 30.13, "Sc": 3.19, "Ta": 2.13, "O": 52.93, "N": 11.62}, "method": "A learned potential (a NEP fitted to r²SCAN) cooled 16 melts of about 401 atoms from 4116 K at 7 K/ps in LAMMPS. Anions were kept from pairing in the melts, and any percentage of N in the name is of the anions. The densities and neighbours are the potential's, at 300 K, over the 16 that stayed amorphous. The mean coordination counts the anions around a cation, which lie within 2.75 Å of Sc, 2.1 Å of Si and 2.6 Å of Ta, or 0.1 Å more for nitrogen. The neighbours are counted in the same way. The rest are means over small cells, which the potential quenched faster. r²SCAN in the DFT code relaxed the atoms without spin, in a cell whose volume the potential had set, and HSE06 was run on the result. A gap lies between a cell's highest filled and lowest empty levels at Γ, so tail and defect states count. The formation energy is from the elements' crystals and O₂ and N₂ molecules, with no correction. The quench is many orders of magnitude faster than any real melt's, and the glass has no hydrogen or pores, so a deposited film may be denser or lighter. This composition may crystallise, unmix or lose nitrogen when it is really melted.", "check_against_measurements": {"summary": "This method's density was compared with 56 measurements on bulk silicate, aluminate and oxynitride glasses, of which 23 were new after the potential's last refit. It was 4% low on average and 11% low at worst, in the only glass with Ta, and a change between two glasses was off by 3.7% (root mean square). Only one glass had Ti, and every one with nitrogen also had Mg, Sr, Sc, Y or La. The number density is the same quantity over the known mean mass, so it has the same errors. No deposited film was compared, and nor was any gap, formation energy or coordination number.", "properties": {"density": {"bar": "met", "least_change_taken_as_resolved": "8%"}, "number density": {"bar": "met", "least_change_taken_as_resolved": "8%"}}}, "density_g_per_cm3": {"mean": 2.848, "standard_error": 0.013}, "atoms_per_nm3": {"mean": 71.908, "standard_error": 0.35}, "mean_coordination": {"mean": 4.164, "standard_error": 0.008}, "formation_energy_ev_per_atom": {"mean": -2.574, "standard_error": 0.017}, "r2scan_gap_ev": {"mean": 2.79, "standard_error": 0.147}, "hse06_gap_ev": {"mean": 3.861, "standard_error": 0.181}, "each_glass_density_g_per_cm3": [2.814, 2.762, 2.909, 2.873, 2.895, 2.864, 2.835, 2.883, 2.961, 2.823, 2.802, 2.8, 2.871, 2.79, 2.844, 2.842], "neighbours": {"Sc": {"O": {"number": 4.137, "distance_angstrom": 2.151}, "N": {"number": 0.985, "distance_angstrom": 2.202}}, "Si": {"O": {"number": 3.062, "distance_angstrom": 1.633}, "N": {"number": 0.942, "distance_angstrom": 1.732}}, "Ta": {"O": {"number": 3.496, "distance_angstrom": 1.974}, "N": {"number": 1.489, "distance_angstrom": 1.997}}}, "small_cells": {"asked": 6, "relaxed": 6, "with_hse06": 6, "whose_relaxation_ended_early": 0, "with_crystalline_order": 0}, "run_times": ["a learned potential's quench at 7 K/ps in LAMMPS, 4 melts to a run, 4 runs (400 to 403 atoms): 4,256 to 4,363 s each on 4 vCPUs (AMD EPYC).", "a learned potential's quench of 6 small cells in LAMMPS (79 atoms): 202 s on 4 vCPUs (AMD EPYC).", "r²SCAN relaxation, 6 runs (79 to 82 atoms): 43 to 131 s each on 16 vCPUs (AMD EPYC, Intel Xeon).", "r²SCAN single point, 6 runs (79 to 82 atoms): 9 to 15 s each on 16 vCPUs (AMD EPYC, Intel Xeon).", "HSE06 single point, 6 runs (79 to 82 atoms): 13 to 27 s each on 16 vCPUs (AMD EPYC, Intel Xeon)."]}